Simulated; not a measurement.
{"formula": "C10H12BrNO2", "space_group": "P2_1", "property": "refractive index and optical absorption", "method": {"name": "r²SCAN+rVV10 by independent particles, moved to HSE06's gap, without excitons, local fields, phonons or spin–orbit coupling", "program": "dft", "known_error": "In our tests on three crystals of molecules or rare-gas atoms the refractive index was 6 to 9% too high, partly because their relaxed cells are denser than the measured ones."}, "notes": ["Local fields, which are strong in a molecule or a molecular ion, would lower the index most along its bonds, and can halve the birefringence, though they hardly changed a carbonate's.", "The onsets rest on HSE06's gap, which is too narrow in such crystals, and leave out excitons, which lower a real edge and so take back much of that error, or reverse it. In our two tests, that gap lay 0.3 and 0.4 eV above the measured edge of absorption.", "Coordinates of k are in the reciprocal axes of the conventional cell.", "The remaining notes are on the crystal's structure and ground state.", "In a crystal of molecules, the gap in r²SCAN+rVV10 was typically 35 to 45% narrower than by G₀W₀ in our tests."], "values": {"refractive_index_at_long_wavelengths": 1.73, "electronic_permittivity": 2.99, "refractive_index_at_589_nm": 1.77, "refractive_index_at_589_nm_by_polarisation": {"at 22° from a": 1.68, "along b": 1.74, "at 29° from c": 1.88}, "birefringence_at_long_wavelengths": 0.175, "birefringence_at_589_nm": 0.197, "abbe_number": 28, "onset_of_direct_absorption_at_1_per_μm_eV": 4.68, "onset_above_band_gap_eV": 0.0, "onset_of_direct_absorption_at_10_per_μm_eV": 4.69, "direct_absorption_at_589_nm_per_μm": 0, "efficiency_of_an_ideal_solar_cell_0.5_μm_thick_by_direct_absorption_percent": 0.0}, "structure": {"cell": {"a": 4.716, "b": 9.197, "c": 11.538, "beta": 96.3}, "sites": [["C", "2a", 0.0117, -0.0102, 0.48], ["C", "2a", 0.0731, 0.0809, 0.3899], ["C", "2a", 0.1707, 0, 0.5881], ["C", "2a", 0.1598, 0.7164, 0.1317], ["C", "2a", 0.292, 0.1815, 0.4065], ["C", "2a", 0.2829, 0.729, 0.2577], ["C", "2a", 0.3347, 0.3257, 0.0863], ["C", "2a", 0.3903, 0.1023, 0.6065], ["C", "2a", 0.4513, 0.1924, 0.5151], ["C", "2a", 0.4511, 0.8413, 1.0002], ["H", "2a", 0.0182, 0.8091, 0.1136], ["H", "2a", 0.0338, 0.617, 0.1181], ["H", "2a", 0.1608, 0.4122, 0.5337], ["H", "2a", 0.1238, 0.9304, 0.6596], ["H", "2a", 0.1084, 0.7288, 0.3131], ["H", "2a", 0.1452, 0.3897, 0.0569], ["H", "2a", 0.2726, 0.2133, 0.0991], ["H", "2a", 0.3404, 0.2519, 0.3361], ["H", "2a", 0.4055, 0.8298, 0.2726], ["H", "2a", 0.3786, 0.7716, 0.4732], ["H", "2a", 0.4271, 0.3729, 0.1687], ["H", "2a", 0.4678, 0.6228, 0.0298], ["O", "2a", 0.3517, 0.9623, 0.0222], ["O", "2a", 0.4668, 0.6069, 0.2851], ["N", "2a", 0.3727, 0.7184, 0.0503], ["Br", "2a", 0.1527, 0.5679, 0.7568]], "relaxed_in": "r²SCAN+rVV10", "starting_structure": "a measured one from the Crystallography Open Database"}, "ground_state": {"method": "r²SCAN+rVV10", "program": "dft", "energy_above_hull_meV_per_atom": 217, "magnetic_order": "none"}, "notes_on_the_results": {"notes": ["Every transition is moved up by 0.82 eV, which makes the least direct gap 4.68 eV, as in HSE06. That is also its band gap.", "The transition across r²SCAN+rVV10's least direct gap, at the zone-boundary point k = (0.5, 0, −0.5), is weak: its Kane energy 2|p|²/m is 0.87 eV, as a mean over polarisations. That is summed over the 2 transitions within about 0.03 eV of the lowest. The first transition at that point whose mean Kane energy is 1 eV or more lies 0.61 eV higher. But absorption is strong just above that gap, so the transition across the least direct gap doesn't describe the edge.", "Some polarisation reaches 1 per μm at 4.68 eV, and at 5.03 eV all of them do, a spread of 0.35 eV. The first polarisation lies at 20° from a and the last at 37° from c, 80° apart.", "Up to 12 eV, the mean ε₂, smoothed by 0.1 eV, has 5 peaks, of which the lowest in energy and the most prominent are 1.4 at 4.8 eV, 3.5 at 5.4 eV, 3.0 at 6.5 eV and 3.0 at 9.4 eV.", "The remaining notes are on the crystal's structure and ground state.", "Its volume ends 8% smaller than in the measured structure from which it began. The calculation leaves out thermal and zero-point expansion."]}, "run_times": {"this_property": ["HSE06 single point with band energies (52 atoms, 12 k-points, bands at 7 k-points): 32 s on 16 vCPUs (AMD EPYC).", "r²SCAN+rVV10 single point with independent-particle optics (52 atoms, 45 k-points, 199 bands, k·p interpolation between the k-points): 42 s on 16 vCPUs (AMD EPYC).", "r²SCAN+rVV10 single point with independent-particle optics (52 atoms, 45 k-points, 1 k-point for the optics, 78 empty bands): 42 s on 16 vCPUs (AMD EPYC).", "Together these used 31 vCPU-minutes."]}}